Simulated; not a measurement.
{"formula": "Sc4MgGa3", "space_group": "R-3m", "property": "plasma frequency and Fermi velocity", "method": {"name": "r²SCAN", "program": "The DFT code and BoltzTraP2 26.3.1", "known_error": "In our tests on 28 metals, its plasma frequencies missed the measured ones by 13% in the median and were mostly too high, most of all in the magnets Fe and FeSn, at 1.7 and 2.6 times the measured."}, "notes": ["BoltzTraP2 interpolated the bands from 396 irreducible k-points. The sums over the Fermi surface are at 300 K, without spin–orbit coupling. The plasma frequency is Drude's, unscreened. All electrons are taken to have one mean free path λ, which isn't calculated. Correlations that make electrons heavier are left out."], "values": {"plasma_frequency_eV": 3.24, "rms_fermi_velocity_1e5_m_per_s": 3.91, "resistivity_times_mean_free_path_1e-16_ohm_m2": 20.5, "lowest_plasma_frequency_eV": 2.97, "highest_plasma_frequency_eV": 3.36, "resistivity_times_mean_free_path_along_best_axis_1e-16_ohm_m2": 18.9, "resistivity_times_mean_free_path_along_worst_axis_1e-16_ohm_m2": 24.5}, "structure": {"cell": {"a": 4.781, "c": 23.568}, "sites": [["Sc", "6c", 0, 0, 0.1301], ["Sc", "6c", 0, 0, 0.382], ["Mg", "3a", 0, 0, 0], ["Ga", "3b", 0, 0, 0.5], ["Ga", "6c", 0, 0, 0.2594]], "relaxed_in": "r²SCAN", "starting_structure": "a calculated one from the Alexandria database"}, "ground_state": {"method": "r²SCAN", "program": "dft", "energy_above_hull_meV_per_atom": 48, "magnetic_order": "none"}, "notes_on_the_results": {"notes": ["The plasma frequency is 3.36 eV in the ab plane and 2.97 along c, with a root mean square of 3.24. On their own k-mesh, these sums have 0.51 states per eV and atom at the Fermi level.", "The resistivity times λ is 18.9 × 10⁻¹⁶ Ω m² in the ab plane and 24.5 along c, with a harmonic mean of 20.5."]}, "run_times": {"this_property": ["r²SCAN single point with band energies, 2 runs (8 atoms, 256 k-points): 13 s (bands at 58 k-points) and 18 s (bands at 144 k-points) on 4 vCPUs (AMD EPYC).", "r²SCAN single point with band energies, 3 runs (8 atoms, 256 k-points): from 8 s (bands at 396 k-points) to 10 s (bands at 320 k-points) on 16 vCPUs (AMD EPYC), summing to 27 s.", "BoltzTraP2, band interpolation and Boltzmann transport, 3 runs (8 atoms, 4 bands): from 4 s (58 irreducible k-points) to 6 s (396 irreducible k-points) on 4 vCPUs (AMD EPYC), summing to 15 s.", "Together these used 10 vCPU-minutes."]}}